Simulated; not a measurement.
{"formula": "LaIrGeSi2", "space_group": "I4mm", "property": "electric field gradients and quadrupole couplings", "method": {"name": "r²SCAN", "program": "dft", "known_error": "These runs use's own PAW data, which differ from the ground state's."}, "notes": ["The gradients are for atoms at rest. Vzz is the tensor's principal value of largest size. A coupling is the size of eQVzz/h, for the isotope's tabulated quadrupole moment Q (Stone, IAEA, INDC(NDS)-0833, 2021).", "Spin–orbit coupling is left out, which can move the gradients at and beside Ir. In our tests it moved some heavy elements' by next to nothing, and Bi's in Bi₂Se₃ by over half."], "caution": "Some of these results are doubtful; see the notes after them.", "values": {"sites": {"La": {"Vzz_1e21_V_per_m2": 0.7, "asymmetry": 0.0, "isotope": "139La", "quadrupole_coupling_size_MHz": 3.48, "highest_NQR_line_MHz": 0.746}, "Ir": {"Vzz_1e21_V_per_m2": -6.64, "asymmetry": 0.0, "Vzz_axis": "along c (towards a neighbouring Ge)", "isotope": "191Ir", "quadrupole_coupling_size_MHz": 131, "highest_NQR_line_MHz": 65.5}, "Ge": {"Vzz_1e21_V_per_m2": -8.27, "asymmetry": 0.0, "isotope": "73Ge", "quadrupole_coupling_size_MHz": 39.2, "highest_NQR_line_MHz": 6.53}, "Si": {"Vzz_1e21_V_per_m2": 6.8, "asymmetry": 0.27}}}, "structure": {"cell": {"a": 4.326, "c": 10.031}, "sites": [["La", "2a", 0, 0, 0], ["Ir", "2a", 0, 0, 0.3363], ["Ge", "2a", 0, 0, 0.5823], ["Si", "4b", 0, 0.5, 0.2375]], "relaxed_in": "r²SCAN", "starting_structure": "a calculated one from the Open Quantum Materials Database"}, "ground_state": {"method": "r²SCAN", "program": "dft", "energy_above_hull_meV_per_atom": 0, "magnetic_order": "none"}, "notes_on_the_results": {"notes": ["By Löwdin's projections in the DFT code, Ir's d orbitals hold 8.10 electrons, and dxy + dx²−y² − (dxz + dyz)/2 − dz² is −0.08, with z along the axis of Vzz. These counts move charge from anions to cations, so they compare only between sites with like neighbours, and to about 0.03 electron. A positive imbalance makes Vzz more positive, but uneven p orbitals, which aren't counted, often outweigh it.", "The gradient at Ir is less sure than the known error says.", "At La, Ge and Si, a coarser mesh of k-points may change the gradient by up to a quarter, or by 0.04 × 10²¹ V/m² where it is small."]}, "run_times": {"this_property": ["r²SCAN single point with electric field gradients (5 atoms, 4,096 k-points): 1.9 min on 4 vCPUs (Intel Xeon).", "r²SCAN single point with electric field gradients on a coarser k-mesh as a check (5 atoms, 2,025 k-points): 28 s on 4 vCPUs (Intel Xeon).", "r²SCAN single point (5 atoms, 972 k-points): 18 s on 4 vCPUs (AMD EPYC).", "Together these used 10 vCPU-minutes."]}}